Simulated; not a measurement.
{"formula": "SrTiN2", "space_group": "P4/nmm", "property": "point defect", "of": {"defect": "Nb on Ti's site"}, "method": {"name": "r²SCAN supercell at one k-point, searched from several starting structures in PBEsol, relaxed in VASP, given its energies by single points in our DFT code, corrected for its size, and set against HSE06's band edges", "program": "VASP 6.6.1 for the supercells' structures, with our DFT code for their energies, our DFT code for the band edges and the permittivity, and pydefect 0.10.1 for the correction", "known_error": "Twenty donors' levels were 0.15 eV from measured ones on average, but the seven deeper than 0.1 eV were 0.4 off and the worst 1.4; formation energies were 0.5 eV off for Schottky and Frenkel pairs, nearly all in halides, and a like calculation of neutral oxygen vacancies was 0.8 eV off. All those tests but the oxygen vacancies' had VASP's energies for the supercells, and not our DFT code's. The cells weren't relaxed again in our DFT code, which would usually change the energies only slightly."}, "notes": ["Charges from +1 to −1 were calculated, in a supercell of 64 atoms whose images lie 10.9 Å apart. There, at one mean-value k-point, away from Γ, VASP relaxed ten defect structures with PBEsol, and then, with r²SCAN, the best at each charge that the defect held. A relaxation stops, often at its first step in the second functional, once it is predicted to gain under 4 meV more in the first or 8 meV in the second, and that gain is counted. One that runs out of steps may have up to 50 meV left. The size correction (after Kumagai and Oba) uses a static permittivity of 19 to 28 by axis.", "Only the nearest neighbours are listed, so longer bonds may be left out.", "The remaining notes are on the crystal's structure and ground state.", "The gap in r²SCAN is typically 20 to 30% too narrow, by our tests."], "caution": "Some of these results are doubtful; see the notes after them.", "values": {"host_band_gap_eV": 1.96, "stable_charges": [1, 0], "further_charges_may_be_stable": true, "transition_levels": [{"charges": "+1/0", "above_valence_band_eV": 1.95, "below_conduction_band_eV": 0.01, "kind": "shallow donor"}], "formation_energy_with_fermi_level_at_valence_band_top_eV": {"+1": -1.84, "0": 0.11}, "formation_energy_with_fermi_level_in_mid_gap_eV": -0.86, "growth_for_these_energies": {"favours_the_defect": "most", "chemical_potentials_from_elements_at_0_K_eV": {"Nb": -0.49, "Ti": -1.72}, "in_equilibrium_with": ["solid NbN from the Materials Project", "solid Sr₂NbN₃ from the Materials Project"]}}, "structure": {"origin_choice": 2, "cell": {"a": 3.879, "c": 7.706}, "sites": [["Sr", "2c", 0.25, 0.25, 0.3382], ["Ti", "2c", 0.25, 0.25, 0.9133], ["N", "2a", 0.75, 0.25, 0], ["N", "2c", 0.25, 0.25, 0.6765]], "relaxed_in": "r²SCAN", "starting_structure": "a calculated one from the Materials Project"}, "ground_state": {"method": "r²SCAN", "program": "our DFT code", "energy_above_hull_meV_per_atom": 0, "magnetic_order": "none"}, "notes_on_the_results": {"notes": ["Aligned by the mean electrostatic potential, HSE06's valence-band top lies 0.46 eV below r²SCAN's, and its conduction-band bottom 0.32 eV above r²SCAN's, whose gap is 1.17 eV with the supercell's settings. Unless it is said below, a deep level stays put while those edges move, so its depth changes by that edge's shift.", "The formation energies and levels are from single points in our DFT code with r²SCAN, at the same k-point, on the structures that VASP relaxed: the perfect cell's and the defect's at charges of +1 and −1. The elements' energies are our DFT code's too, as the chemical potentials are. The structures, the spins, the orbitals that decide which states count and the band masses are VASP's. So are r²SCAN's own gap and band edges above.", "The level (+1/0) is shallow: no deeper state of its electron was found by a search that began in PBEsol, and a hydrogen-like model with a calculated band mass of 0.32 free-electron masses binds it by under 0.01 eV.", "At a charge of +1, it has 5 N at 1.87 to 2.08 Å, where Ti had 5 N at 1.82 to 2.05 Å.", "Where Nb has a partly filled d or f shell, its levels are less sure, since r²SCAN misplaces such a shell. At a charge of −1 the extra electrons spread widely from each of the search's usual starting structures that settled in PBEsol, whose conduction band lies too low. So four distorted starting structures were relaxed again at a k-point where that band lies 0.54 eV higher. None gave a settled structure with those electrons localised in the gap. A DX centre isn't ruled out.", "With the Fermi level at the valence-band top, the formation energy is 3.28 eV at a charge of −1. By these runs that charge is never stable, and in a larger cell the defect may not keep it.", "N₂ is taken as no richer than at 1000 K and 1 bar, and all else is at 0 K. With the Fermi level less than 1.84 eV above the valence-band top its energy is below zero, so it would form until it had pushed the Fermi level back."]}, "run_times": {"this_property": ["Our DFT code, r²SCAN single point, 4 runs: from 4 s (8 atoms, 72 k-points) to 20 s (64 atoms, 1 k-point, charged cell) on 4 vCPUs, summing to 61 s.", "Our DFT code, HSE06 single point with band energies (8 atoms, 128 k-points, bands at 4 k-points): 36 s on 16 vCPUs (Intel Xeon).", "Our DFT code, r²SCAN single point with band energies (8 atoms, 216 k-points, bands at 4 k-points): 6 s on 4 vCPUs (Intel Xeon 6975P-C).", "Our DFT code, r²SCAN DFPT Γ-point phonons, permittivity and Born charges with their ground state (8 atoms, 192 k-points, further k-points of its own for the field's response): 53 s on 4 vCPUs (Intel Xeon 6975P-C).", "pydefect, finite-size charge corrections, 10 runs: 2 to 3 s each on 4 vCPUs, summing to 22 s.", "Its runs, timed or not, include those on the perfect crystal, and any on an element, but not those behind its hull of competing phases."]}}